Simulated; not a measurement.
{"formula": "NaNO2", "space_group": "Imm2", "property": "the elastic constants, and the bulk, shear and Young's moduli, in a hybrid", "method": {"name": "small strains in a hybrid, starting from the crystal as relaxed in HSEsol", "program": "dft", "run_in": "HSEsol", "as_run": ["The DFT code strained the relaxed crystal in HSEsol. Its stresses are corrected for a coarse k-mesh by runs of r²SCAN."], "by_quantity": ["bulk modulus: HSEsol, Hill's mean"], "in_general": "The crystal is strained slightly along each independent direction, in the hybrid that relaxed it and its own magnetic order. Each cell's atoms are relaxed on a coarse k-mesh, and r²SCAN's change of stress on a fine one corrects for that, except in a magnetic or correlated insulator, or where a strain nearly closes r²SCAN's gap. The moduli are Hill's means at 0 K. The DFT code relaxes the crystal and each strained cell's atoms, and gives the stresses. Our own scripts combine them and fit the constants."}, "notes": ["The DFT code strained the relaxed crystal in HSEsol. Its stresses are corrected for a coarse k-mesh by runs of r²SCAN."], "structure": {"cell": {"a": 3.517, "b": 5.355, "c": 5.502}, "sites": [["Na", "2a", 0, 0, 0], ["N", "2a", 0, 0, 0.4643], ["O", "4d", 0, 0.1947, 0.5858]], "relaxed_in": "HSEsol", "starting_structure": "a measured one from the Crystallography Open Database"}, "values": {"bulk_modulus_in_GPa": 28, "shear_modulus_in_GPa": 13, "Young's_modulus_in_GPa": 34}, "notes_on_the_results": {"notes": ["Elastic constants in GPa (atoms relaxed under strains of about 1%, x along a and y in the plane of a and b): C₁₁ = 34.3, C₁₂ = 21.1, C₁₃ = 11.6, C₂₂ = 73.5, C₂₃ = 15.0, C₃₃ = 67.1, C₄₄ = 13.8, C₅₅ = 6.0, C₆₆ = 11.3.", "A polycrystal, by Hill's mean: bulk modulus 28.3 GPa, shear modulus 13.0 GPa, Young's modulus 33.8 GPa, Poisson's ratio 0.30.", "Held at the hybrid's lattice and not its own, and with its atoms relaxed, r²SCAN gives a bulk modulus of 30.8 GPa and a shear modulus of 12.9 GPa."]}, "run_times": {"this_calculation": ["r²SCAN relaxation in a fixed cell for the elastic constants, 7 runs (4 atoms, 384 k-points): from 24 s to 35 s (both of those: 6 steps) on 4 vCPUs (Intel Xeon), summing to 3.4 min.", "HSEsol relaxation in a fixed cell for the elastic constants, 6 runs (4 atoms, 144 k-points): from 31 s (4 steps) to 65 s (5 steps) on 16 vCPUs, summing to 4.7 min.", "r²SCAN single point for the elastic constants, 12 runs (4 atoms): from 3 s (144 k-points) to 5 s (384 k-points) on 4 vCPUs (Intel Xeon), summing to 48 s.", "Together these used 92 vCPU-minutes."]}}